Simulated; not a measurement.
{"formula": "Bi3SnS6", "space_group": "P2_1/m", "property": "one free layer's structure and bands, and the energy to peel it off the crystal", "method": {"name": "r²SCAN+rVV10", "program": "dft", "known_error": "In our tests its exfoliation energies lay within the wide scatter of measurements for three crystals and 35% under the one measurement for a fourth, and of gapless layers only graphene has been compared, whose work function it put 0.3 eV too low."}, "notes": ["The layer's values leave out spin–orbit coupling.", "The layer was relaxed with about 14 Å of vacuum between its images, keeping its symmetry, and wasn't tested for distortions or unstable vibrations. Its cell is converged to about 0.3% by its stress, with any steps made between relaxations in fixed cells.", "The space group and the ground state are the bulk crystal's, as are the sizes of the errors in the later notes, though their warnings about the method hold for the layer too."], "caution": "Some of these results are doubtful; see the notes after them.", "structure": {"free_layer": {"layer_group_in_its_standard_setting": "p2_1/m11", "cell": {"a": 3.873, "b": 12.178, "gamma": 90.0}, "columns": ["element", "x", "y", "height_Å"], "atoms": [["Bi", 0.25, 0.6277, -5.022], ["Bi", 0.75, 0.5132, -1.745], ["Bi", 0.25, 0.1258, -1.044], ["Bi", 0.75, 0.8742, 1.044], ["Bi", 0.25, 0.4868, 1.745], ["Bi", 0.75, 0.3723, 5.022], ["Sn", 0.75, 0.9171, -3.301], ["Sn", 0.25, 0.0829, 3.301], ["S", 0.25, 0.8979, -4.933], ["S", 0.75, 0.4847, -4.93], ["S", 0.75, 0.1249, -2.986], ["S", 0.25, 0.6654, -2.511], ["S", 0.25, 0.912, -1.126], ["S", 0.25, 0.3779, -0.508], ["S", 0.75, 0.6221, 0.508], ["S", 0.75, 0.088, 1.126], ["S", 0.75, 0.3346, 2.511], ["S", 0.25, 0.8751, 2.986], ["S", 0.25, 0.5153, 4.93], ["S", 0.75, 0.1021, 4.933]], "relaxed_in": "r²SCAN+rVV10"}, "bulk_crystal": {"cell": {"a": 11.689, "b": 3.894, "c": 11.864, "beta": 107.56}, "sites": [["Bi", "2e", 0.0333, 0.25, 0.3304], ["Bi", "2e", 0.4266, 0.25, 0.8418], ["Bi", "2e", 0.6592, 0.25, 0.5696], ["Sn", "2e", 0.8065, 0.25, 0.0245], ["S", "2e", 0.0433, 0.25, 0.89], ["S", "2e", 0.2286, 0.25, 0.2648], ["S", "2e", 0.3822, 0.25, 0.0594], ["S", "2e", 0.4339, 0.25, 0.6072], ["S", "2e", 0.7432, 0.25, 0.2143], ["S", "2e", 0.877, 0.25, 0.5135]], "relaxed_in": "r²SCAN+rVV10", "starting_structure": "a calculated one from the Alexandria database"}}, "values": {"exfoliation_energy_meV_per_Å2": 44.5, "exfoliation_energy_meV_per_atom": 103, "exfoliation_energy_without_relaxing_the_layer_meV_per_Å2": 78.1, "layer_band_gap_eV": 0.0, "layer_states_at_fermi_level_per_eV_per_atom": 0.25, "layer_band_overlap_eV": 0.51, "layer_work_function_eV": 4.68, "layer_magnetic_order": "none", "layer_thickness_between_outermost_nuclei_Å": 10.04, "layer_strain_when_freed_percent": {"least": -0.5, "greatest": 2.6}, "layer_spacing_in_the_crystal_Å": 11.14, "shortest_contact_between_layers_Å": 3.17}, "ground_state": {"method": "r²SCAN+rVV10", "program": "dft", "energy_above_hull_meV_per_atom": 103, "magnetic_order": "none"}, "notes_on_the_results": {"notes": ["The layer changes its shape when it's freed, with atoms moving by up to 1.2 Å.", "The layer's bands overlap only slightly, and the method makes gaps too narrow, so the real layer may have one.", "The shortest contact between the crystal's layers is Bi–S, which may be partly a chemical bond, unlike those in the van der Waals crystals of our tests.", "The longer bonds between the layers would make the crystal count as three-dimensional if all were about 0.1 Å shorter, so calling it layered says little about how firmly the layers hold.", "The remaining notes are on the crystal's structure and ground state.", "In the search of magnetic orders, one start lost its moments as it relaxed, and ended about 19 meV per atom below the ground state that is given, in another structure. So the crystal has a lower form."]}, "run_times": {"this_property": ["r²SCAN+rVV10 single point, 11 runs (20 atoms): from 20 s (70 k-points, cell with vacuum) to 69 s (420 k-points) on 16 vCPUs (AMD EPYC), summing to 8.1 min.", "r²SCAN+rVV10 relaxation in a fixed cell, 5 runs (20 atoms, 70 k-points, cell with vacuum): from 35 s (7 steps) to 91 s (14 steps) on 16 vCPUs (AMD EPYC), summing to 4.5 min.", "r²SCAN+rVV10 single point with band energies, 3 runs (20 atoms, 70 k-points, cell with vacuum): from 30 s (bands at 30 k-points) to 46 s (bands at 74 k-points) on 16 vCPUs (AMD EPYC), summing to 2.0 min.", "Together these used 3.9 vCPU-hours."]}}